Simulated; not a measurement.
{"material": "amorphous SiO₂/largely crystalline HfO₂ with an oxide layer of 50% Ba and 50% Y", "family": "dipole layers between amorphous silica and largely crystalline hafnia", "design": {"dopant": "Y", "codopant": "Ba", "share": 50}, "added_cations_1e14_per_cm2": {"Ba": 3.63, "Y": 3.63}, "method": "Learned potentials made this structure. NEP89 quenched the two films, and PET-MAD relaxed them, and then, with every mass set to 25 u, melted the middle of the stack at 5000 K, held it at 3200 K for 4.5 ps, cooled it to 1400 K in 9 ps and then to 100 K, and relaxed it. r²SCAN at 500 eV (PAW, Γ point, dipole correction) then relaxed it for up to 12 steps, towards 0.12 eV/Å. Atoms tagged 0 stayed where the potentials put them, and those tagged 2 moved as one body. The undoped stacks' and crystalline oxides' values were calculated beforehand in the DFT code, with the same PAW files. A threshold shift is the vacuum step of a blank, which is the same stack with a layer of HfO₂, less this stack's.", "check_against_measurements": "This method missed its check: for six elements, differences between mean shifts were 0.32 V off, where 0.25 was allowed and predicting no change gives 0.44. That supports a large change's direction, and not its size. The other quantities are unchecked. No measured shift was compared for Ba. Measured with Y alone, in other stacks: −0.14 V for 0.1 nm of its oxide, and −0.22 V for 0.7 nm (Zheng et al., IEEE Transactions on Electron Devices, 2022).", "limits": "There is no silicon channel, gate metal or fixed charge, and the layer was put at the interface by hand. The potentials have no explicit long-range electrostatics. PET-MAD's energies favour large dipoles more than r²SCAN's do, so it probably exaggerates differences between layers. The slab's free faces can set its gap. The melt's height is fixed by an assumed volume for each oxide, which the added thickness mostly repeats.", "note": "This is one small glass. Its step scatters from glass to glass by 0.6 to 1.2 V, depending on the layer, so only the mean of many is a prediction. A state's shares are as the DFT code divides it among the atoms, and another division would give other shares.", "zero_of_the_shifts": "The blank only adds HfO₂ to HfO₂, which should shift nothing, yet its vacuum step lies 0.26 ± 0.05 V from that of the stack with no layer, for an unknown cause. So the zero of these shifts is unsure by about that much, and those from the blank were mostly more negative than the measured ones.", "threshold_shift_of_all_cells_V": {"mean": -1.091, "standard_error": 0.063, "cells": 128, "mean_from_the_stack_with_no_layer": -0.827}, "r2SCAN": {"vacuum_step_hafnia_less_silica_eV": -0.191, "slab_gap_eV": 3.694, "highest_filled_state_shares": {"Si": 0.0, "O": 0.96, "Hf": 0.04, "Y": 0.0, "Ba": 0.0}, "lowest_empty_state_shares": {"Si": 0.09, "O": 0.61, "Hf": 0.1, "Y": 0.17, "Ba": 0.03}, "threshold_shift_V": -1.205, "largest_force_left_eV_per_angstrom": 0.081, "dopants": {"Ba": {"effective_coordination_number": 6.0, "oxygen_bond_angstrom": 2.67, "share_of_its_oxygens_on_Si": 0.44, "share_of_its_oxygens_on_Hf": 0.72}, "Y": {"effective_coordination_number": 4.78, "oxygen_bond_angstrom": 2.234, "share_of_its_oxygens_on_Si": 0.5, "share_of_its_oxygens_on_Hf": 0.55}}, "Si_O_Si_bridges": 40, "oxygens_on_one_Si": 16, "O_O_bonds": 0}, "structure_from_the_learned_potentials": {"cell_angstrom": [10.5, 10.5, 29.0], "elements": "Si O O Si O O O O O O O O O O Si O O O O Si O Si O Si O O O Si O O Si O Si Si O O O O O Si O O Si Si Si Si Si O O O O O O Si Si O O O Si Si Si Si O O O O O O Si Si O O O O Hf O O Hf Hf O O Hf O O O O O Hf Hf O O Hf Hf O O Hf O O O O O Hf O O O Hf Hf Hf O O Hf O O O Hf O O O O O O O O Hf O Hf Hf Hf Hf O O O O O O O O Hf Hf Hf Hf O O O Y Ba O O O Y Ba O O Ba O O O O Y O Y Ba", "tags": "100111110011010010000000101011011001100100010100000110010011110011111001221221222221111112221121211121212221121212221122112211212111221212221111111111111111111111", "positions_angstrom": [[5.679, 5.157, 9.606], [6.033, 1.217, 6.078], [3.886, 8.082, 8.394], [3.436, 4.882, 11.491], [3.207, 3.333, 12.026], [1.974, 5.573, 11.236], [8.261, 1.964, 11.054], [6.591, 3.821, 9.856], [4.447, 2.524, 7.805], [1.002, 2.716, 5.041], [4.181, 4.788, 10.09], [3.221, 0.521, 12.011], [8.086, 0.843, 7.764], [1.532, 7.666, 9.563], [3.244, 1.565, 8.334], [6.092, 9.52, 7.61], [10.271, 6.937, 11.469], [9.304, 9.105, 7.813], [6.905, 5.936, 5.807], [1.547, 9.244, 5.645], [5.449, 5.414, 8.057], [9.769, 4.477, 8.274], [0.288, 3.91, 7.174], [2.596, 6.413, 5.768], [3.143, 8.555, 12.735], [10.462, 9.365, 5.366], [7.711, 9.685, 9.944], [6.982, 0.121, 6.78], [5.306, 1.739, 11.288], [8.95, 9.692, 14.818], [2.14, 1.703, 5.656], [8.537, 4.584, 11.458], [5.679, 1.655, 16.644], [4.805, 9.402, 8.581], [7.857, 9.764, 5.712], [9.027, 3.335, 9.098], [9.275, 0.051, 12.297], [8.753, 5.523, 7.584], [1.642, 5.239, 5.17], [3.712, 1.942, 11.29], [5.622, 3.816, 5.906], [9.032, 7.354, 5.749], [8.516, 5.862, 6.02], [4.062, 9.653, 11.848], [4.952, 2.414, 6.254], [9.78, 1.15, 11.106], [9.152, 8.893, 6.178], [4.192, 6.049, 5.749], [2.104, 0.169, 5.104], [2.278, 7.878, 5.063], [9.487, 4.816, 5.159], [2.95, 1.946, 9.854], [9.961, 0.417, 9.675], [5.515, 5.344, 6.421], [2.284, 7.912, 8.145], [4.783, 9.525, 10.312], [2.138, 6.531, 7.323], [2.01, 1.713, 7.292], [8.751, 10.244, 8.829], [9.976, 10.487, 13.823], [0.833, 6.428, 10.377], [8.061, 3.486, 10.397], [3.814, 0.082, 8.172], [1.738, 9.137, 7.249], [0.123, 5.378, 9.357], [0.461, 2.044, 11.534], [6.31, 6.434, 10.335], [1.959, 7.369, 14.841], [2.212, 8.82, 14.157], [0.465, 4.179, 5.584], [3.65, 2.209, 5.307], [0.815, 9.547, 13.722], [7.308, 10.146, 23.892], [2.06, 3.135, 23.91], [0.991, 4.722, 19.268], [2.06, 10.14, 23.898], [4.504, 6.632, 23.959], [4.947, 8.411, 19.537], [5.933, 3.136, 22.418], [9.748, 3.139, 23.956], [7.308, 3.143, 23.886], [0.688, 10.141, 22.426], [9.749, 6.643, 23.95], [4.666, 6.6, 20.278], [7.015, 2.111, 17.517], [1.736, 5.627, 17.426], [5.701, 3.194, 20.239], [8.317, 6.466, 18.722], [3.094, 9.939, 17.274], [2.06, 6.643, 23.908], [4.504, 3.13, 23.954], [0.69, 3.142, 22.435], [4.848, 4.886, 19.354], [6.787, 4.986, 18.646], [10.073, 4.89, 22.14], [8.14, 0.329, 16.326], [2.096, 8.388, 21.946], [0.642, 10.277, 20.175], [5.989, 10.043, 20.245], [6.453, 0.901, 15.41], [7.344, 8.39, 21.941], [3.125, 6.9, 16.632], [10.071, 8.392, 22.134], [6.892, 7.757, 19.354], [2.099, 4.893, 21.953], [8.602, 8.391, 23.523], [3.352, 1.383, 23.531], [1.191, 8.448, 19.536], [0.62, 2.926, 20.25], [7.346, 4.898, 21.937], [0.214, 1.42, 18.942], [4.503, 10.133, 23.956], [1.7, 8.358, 17.558], [9.749, 10.141, 23.949], [8.599, 1.39, 23.52], [7.343, 1.391, 21.934], [8.782, 0.989, 19.521], [3.037, 3.933, 19.187], [10.072, 1.394, 22.136], [4.816, 1.384, 22.134], [3.135, 9.377, 19.469], [8.28, 6.636, 16.859], [4.822, 4.887, 22.143], [3.352, 8.382, 23.532], [0.663, 3.252, 17.753], [5.166, 7.289, 13.371], [8.6, 4.89, 23.523], [7.994, 9.562, 19.636], [5.934, 10.136, 22.424], [1.924, 0.923, 17.876], [9.716, 1.287, 17.063], [1.019, 6.567, 20.197], [2.096, 1.395, 21.946], [4.82, 8.384, 22.141], [9.261, 4.311, 15.177], [7.31, 6.642, 23.902], [7.63, 9.661, 17.719], [0.69, 6.641, 22.431], [5.939, 6.637, 22.428], [3.355, 4.884, 23.536], [10.378, 2.909, 15.873], [1.604, 3.448, 15.157], [4.718, 0.631, 17.475], [9.527, 8.204, 19.245], [2.835, 3.626, 16.91], [3.672, 1.473, 19.921], [4.321, 5.392, 17.402], [5.454, 9.35, 12.688], [4.803, 2.923, 16.219], [7.723, 3.063, 19.455], [6.581, 4.955, 15.887], [4.37, 8.218, 17.587], [4.646, 6.876, 15.151], [9.838, 7.003, 15.105], [10.082, 1.489, 14.378], [4.277, 5.744, 12.544], [2.999, 9.692, 15.268], [9.419, 4.816, 19.171], [6.81, 0.264, 11.553], [7.09, 6.916, 13.326], [8.093, 6.703, 11.42], [0.402, 4.032, 12.826]]}, "structure_after_r2SCAN": {"cell_angstrom": [10.5, 10.5, 29.0], "elements": "Si O O Si O O O O O O O O O O Si O O O O Si O Si O Si O O O Si O O Si O Si Si O O O O O Si O O Si Si Si Si Si O O O O O O Si Si O O O Si Si Si Si O O O O O O Si Si O O O O Hf O O Hf Hf O O Hf O O O O O Hf Hf O O Hf Hf O O Hf O O O O O Hf O O O Hf Hf Hf O O Hf O O O Hf O O O O O O O O Hf O Hf Hf Hf Hf O O O O O O O O Hf Hf Hf Hf O O O Y Ba O O O Y Ba O O Ba O O O O Y O Y Ba", "tags": "100111110011010010000000101011011001100100010100000110010011110011111001221221222221111112221121211121212221121212221122112211212111221212221111111111111111111111", "positions_angstrom": [[5.715, 5.117, 9.593], [6.033, 1.217, 6.078], [3.886, 8.082, 8.394], [3.475, 4.863, 11.481], [3.237, 3.327, 12.03], [2.024, 5.55, 11.169], [8.323, 1.961, 11.031], [6.624, 3.775, 9.793], [4.447, 2.524, 7.805], [1.002, 2.716, 5.041], [4.236, 4.727, 10.094], [3.25, 0.533, 11.994], [8.086, 0.843, 7.764], [1.522, 7.673, 9.555], [3.244, 1.565, 8.334], [6.092, 9.52, 7.61], [10.331, 6.9, 11.496], [9.304, 9.105, 7.813], [6.905, 5.936, 5.807], [1.547, 9.244, 5.645], [5.449, 5.414, 8.057], [9.769, 4.477, 8.274], [0.288, 3.91, 7.174], [2.596, 6.413, 5.768], [3.184, 8.555, 12.593], [10.462, 9.365, 5.366], [7.724, 9.726, 9.961], [6.982, 0.121, 6.78], [5.341, 1.735, 11.278], [9.028, 9.731, 14.748], [2.14, 1.703, 5.656], [8.541, 4.569, 11.423], [5.757, 1.84, 16.343], [4.805, 9.402, 8.581], [7.857, 9.764, 5.712], [9.055, 3.31, 9.073], [9.326, 0.036, 12.228], [8.753, 5.523, 7.584], [1.642, 5.239, 5.17], [3.745, 1.947, 11.285], [5.622, 3.816, 5.906], [9.032, 7.354, 5.749], [8.516, 5.862, 6.02], [4.107, 9.687, 11.791], [4.952, 2.414, 6.254], [9.839, 1.133, 11.051], [9.152, 8.893, 6.178], [4.192, 6.049, 5.749], [2.104, 0.169, 5.104], [2.278, 7.878, 5.063], [9.487, 4.816, 5.159], [2.971, 1.952, 9.852], [10.001, 0.408, 9.616], [5.515, 5.344, 6.421], [2.284, 7.912, 8.145], [4.802, 9.521, 10.278], [2.138, 6.531, 7.323], [2.01, 1.713, 7.292], [8.754, 10.25, 8.826], [10.044, 10.508, 13.742], [0.866, 6.418, 10.37], [8.084, 3.463, 10.367], [3.814, 0.082, 8.172], [1.738, 9.137, 7.249], [0.11, 5.386, 9.359], [0.543, 2.002, 11.456], [6.345, 6.395, 10.319], [2.076, 7.426, 14.702], [2.288, 8.874, 14.016], [0.465, 4.179, 5.584], [3.65, 2.209, 5.307], [0.869, 9.558, 13.593], [7.405, 10.371, 23.683], [2.158, 3.36, 23.7], [1.08, 4.905, 19.056], [2.158, 10.364, 23.688], [4.601, 6.857, 23.75], [5.036, 8.613, 19.344], [6.03, 3.36, 22.209], [9.845, 3.364, 23.746], [7.405, 3.367, 23.677], [0.785, 10.365, 22.217], [9.847, 6.867, 23.74], [4.71, 6.804, 20.044], [7.087, 2.306, 17.23], [1.804, 5.762, 17.219], [5.791, 3.391, 20.026], [8.394, 6.66, 18.563], [3.172, 10.118, 17.079], [2.157, 6.867, 23.699], [4.601, 3.355, 23.744], [0.787, 3.366, 22.226], [4.92, 5.071, 19.169], [6.86, 5.189, 18.457], [10.17, 5.115, 21.931], [8.191, 0.46, 16.182], [2.194, 8.612, 21.737], [0.723, 10.469, 19.988], [6.066, 10.259, 20.041], [6.547, 1.028, 15.15], [7.442, 8.614, 21.732], [3.233, 7.046, 16.493], [10.168, 8.616, 21.925], [6.973, 7.938, 19.226], [2.197, 5.117, 21.744], [8.7, 8.615, 23.314], [3.449, 1.607, 23.322], [1.27, 8.64, 19.341], [0.708, 3.13, 20.055], [7.443, 5.122, 21.728], [0.292, 1.597, 18.785], [4.6, 10.357, 23.747], [1.791, 8.506, 17.374], [9.846, 10.365, 23.74], [8.696, 1.615, 23.311], [7.44, 1.616, 21.725], [8.848, 1.19, 19.33], [3.12, 4.1, 18.982], [10.169, 1.618, 21.927], [4.914, 1.608, 21.925], [3.217, 9.586, 19.249], [8.367, 6.827, 16.704], [4.919, 5.111, 21.934], [3.449, 8.607, 23.322], [0.737, 3.401, 17.568], [5.222, 7.328, 13.239], [8.697, 5.115, 23.314], [8.076, 9.759, 19.495], [6.031, 10.361, 22.214], [1.992, 1.088, 17.672], [9.788, 1.383, 16.915], [1.095, 6.764, 19.977], [2.193, 1.62, 21.737], [4.917, 8.609, 21.932], [9.352, 4.388, 15.026], [7.407, 6.866, 23.693], [7.62, 9.862, 17.592], [0.788, 6.866, 22.222], [6.036, 6.861, 22.219], [3.452, 5.108, 23.327], [10.461, 2.985, 15.737], [1.673, 3.505, 14.981], [4.77, 0.857, 17.203], [9.604, 8.413, 19.043], [2.936, 3.742, 16.702], [3.773, 1.652, 19.718], [4.406, 5.523, 17.212], [5.488, 9.393, 12.646], [4.894, 3.104, 15.884], [7.805, 3.259, 19.223], [6.7, 5.11, 15.715], [4.466, 8.403, 17.397], [4.76, 7.021, 15.022], [10.011, 7.047, 15.014], [10.156, 1.525, 14.248], [4.296, 5.739, 12.528], [3.072, 9.795, 15.076], [9.497, 4.993, 18.959], [6.883, 0.31, 11.624], [7.136, 6.922, 13.234], [8.15, 6.696, 11.372], [0.425, 4.02, 12.712]]}, "run_times": ["melt and quench of 2 cells with the learned potential PET-MAD, 64 runs (162 atoms): 2,029 to 4,530 s each on 4 vCPUs (AMD EPYC, Intel Xeon).", "r²SCAN relaxation, 128 runs (162 atoms): 105 to 1,453 s each on 16 vCPUs (AMD EPYC, Intel Xeon).", "HSE06 single point, 4 runs (162 atoms): 361 to 460 s each on 16 vCPUs (AMD EPYC)."]}